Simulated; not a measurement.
{"material": "amorphous SiO₂/largely crystalline HfO₂ with an oxide layer of 75% Lu and 25% Nb", "family": "dipole layers between amorphous silica and largely crystalline hafnia", "design": {"dopant": "Lu", "codopant": "Nb", "share": 25}, "added_cations_1e14_per_cm2": {"Lu": 5.44, "Nb": 1.81}, "method": "Learned potentials made this structure. NEP89 quenched the two films, and PET-MAD relaxed them, and then, with every mass set to 25 u, melted the middle of the stack at 5000 K, held it at 3200 K for 4.5 ps, cooled it to 1400 K in 9 ps and then to 100 K, and relaxed it. r²SCAN at 500 eV (PAW, Γ point, dipole correction) then relaxed it for up to 12 steps, towards 0.12 eV/Å. Atoms tagged 0 stayed where the potentials put them, and those tagged 2 moved as one body. The undoped stacks' and crystalline oxides' values were calculated beforehand in the DFT code, with the same PAW files. A threshold shift is the vacuum step of a blank, which is the same stack with a layer of HfO₂, less this stack's.", "check_against_measurements": "This method missed its check: for six elements, differences between mean shifts were 0.32 V off, where 0.25 was allowed and predicting no change gives 0.44. That supports a large change's direction, and not its size. The other quantities are unchecked. No measured shift was compared for Lu. No measured shift was compared for Nb.", "limits": "There is no silicon channel, gate metal or fixed charge, and the layer was put at the interface by hand. The potentials have no explicit long-range electrostatics. PET-MAD's energies favour large dipoles more than r²SCAN's do, so it probably exaggerates differences between layers. The slab's free faces can set its gap. The melt's height is fixed by an assumed volume for each oxide, which the added thickness mostly repeats.", "note": "This is one small glass. Its step scatters from glass to glass by 0.6 to 1.2 V, depending on the layer, so only the mean of many is a prediction. A state's shares are as the DFT code divides it among the atoms, and another division would give other shares.", "zero_of_the_shifts": "The blank only adds HfO₂ to HfO₂, which should shift nothing, yet its vacuum step lies 0.26 ± 0.05 V from that of the stack with no layer, for an unknown cause. So the zero of these shifts is unsure by about that much, and those from the blank were mostly more negative than the measured ones. This layer's mean shift is negative from the blank and positive from the stack with no layer, so the calculation doesn't show which way it moves a threshold.", "threshold_shift_of_all_cells_V": {"mean": -0.088, "standard_error": 0.078, "cells": 126, "mean_from_the_stack_with_no_layer": 0.186}, "r2SCAN": {"vacuum_step_hafnia_less_silica_eV": -0.367, "slab_gap_eV": 3.717, "highest_filled_state_shares": {"O": 0.96, "Si": 0.0, "Hf": 0.04, "Lu": 0.0, "Nb": 0.0}, "lowest_empty_state_shares": {"O": 0.34, "Si": 0.01, "Hf": 0.03, "Lu": 0.03, "Nb": 0.6}, "threshold_shift_V": -0.367, "largest_force_left_eV_per_angstrom": 0.105, "dopants": {"Lu": {"effective_coordination_number": 5.25, "oxygen_bond_angstrom": 2.205, "share_of_its_oxygens_on_Si": 0.46, "share_of_its_oxygens_on_Hf": 0.54}, "Nb": {"effective_coordination_number": 4.25, "oxygen_bond_angstrom": 1.91, "share_of_its_oxygens_on_Si": 0.25, "share_of_its_oxygens_on_Hf": 0.5}}, "Si_O_Si_bridges": 39, "oxygens_on_one_Si": 18, "O_O_bonds": 0}, "structure_from_the_learned_potentials": {"cell_angstrom": [10.5, 10.5, 29.0], "elements": "O O Si O O O O O O O Si O O O Si Si O O Si Si O O Si Si O O Si O Si Si O Si Si Si Si Si O Si Si O Si O Si O O O O O Si O O O O O O Si O O O O O O O Si O O Si O O O O O O Hf Hf Hf O O O Hf O O O O O Hf O O O Hf Hf Hf O O O Hf O O O O O Hf O O O O O O O Hf O O O O Hf O Hf O O Hf Hf O O O Hf O O O O O Hf O Hf Hf Hf Hf O Hf O O O Hf O Hf O Lu O Nb Lu Lu O Nb O O O Lu O O Lu O O O O O Lu O", "tags": "1010001011010010111101101000001110001111111110101111000010000010000101112211222121112211111212222121121221212212111112122111222222211112111222211111111111111111111111", "positions_angstrom": [[6.003, 9.346, 10.968], [10.096, 2.97, 6.13], [1.141, 9.855, 11.35], [10.276, 7.886, 8.253], [8.275, 9.634, 7.609], [0.673, 5.413, 7.371], [8.444, 5.123, 10.282], [6.567, 9.819, 5.465], [1.148, 6.333, 9.787], [7.922, 0.314, 11.739], [7.968, 6.648, 6.479], [2.44, 7.963, 16.995], [10.433, 0.871, 7.674], [6.603, 4.826, 8.471], [5.184, 7.91, 10.681], [10.237, 1.318, 6.12], [7.25, 7.202, 16.175], [0.034, 0.463, 11.774], [9.166, 1.332, 11.917], [1.521, 5.124, 10.755], [8.426, 7.992, 5.623], [2.454, 10.219, 12.242], [1.658, 4.234, 16.897], [3.906, 7.888, 8.029], [1.714, 5.866, 12.198], [9.047, 0.356, 5.495], [1.273, 0.52, 8.505], [5.052, 3.951, 6.649], [8.095, 9.594, 5.997], [8.754, 8.41, 8.561], [3.583, 2.204, 11.3], [3.311, 2.812, 12.85], [3.149, 2.698, 9.805], [2.573, 0.771, 5.965], [4.541, 2.48, 7.1], [5.128, 10.182, 6.13], [8.517, 8.822, 10.08], [1.003, 7.217, 12.921], [7.635, 9.277, 11.358], [7.742, 8.315, 12.587], [6.842, 5.273, 10.048], [3.958, 1.569, 13.746], [8.577, 0.229, 19.062], [2.748, 4.273, 10.097], [4.083, 4.205, 13.105], [2.347, 10.496, 7.401], [9.57, 8.242, 16.326], [4.578, 6.407, 7.88], [9.415, 3.834, 10.124], [0.276, 4.126, 10.935], [6.238, 6.778, 10.259], [8.907, 2.445, 10.764], [7.896, 7.128, 8.048], [5.435, 1.147, 6.812], [3.135, 2.264, 6.304], [9.962, 4.317, 7.092], [9.224, 1.935, 13.398], [4.354, 2.448, 8.706], [2.32, 7.533, 7.79], [6.473, 6.124, 6.122], [8.878, 5.3, 6.369], [1.109, 0.936, 5.284], [4.144, 8.368, 9.534], [0.96, 6.769, 8.265], [9.624, 3.639, 8.539], [4.681, 8.892, 7.015], [5.628, 5.337, 7.272], [1.853, 1.89, 9.226], [3.78, 10.468, 5.206], [6.159, 0.952, 15.734], [0.727, 8.351, 11.789], [1.205, 9.942, 9.718], [5.779, 5.569, 21.784], [7.034, 2.067, 23.365], [6.262, 5.191, 19.612], [5.606, 1.99, 19.665], [8.502, 5.571, 21.97], [5.78, 2.067, 21.783], [5.742, 0.318, 23.74], [5.934, 5.64, 16.194], [5.74, 7.324, 23.739], [0.9, 9.984, 18.079], [1.133, 5.033, 15.552], [4.456, 7.406, 20.133], [0.487, 3.819, 23.731], [9.618, 7.319, 22.258], [7.035, 0.254, 19.52], [10.173, 6.224, 17.783], [9.747, 7.287, 20.08], [3.922, 9.004, 16.105], [4.471, 2.169, 16.024], [7.036, 9.066, 23.365], [3.327, 0.384, 15.974], [3.254, 2.07, 21.979], [5.782, 9.064, 21.782], [9.616, 3.819, 22.257], [0.488, 0.318, 23.732], [7.637, 5.192, 17.819], [8.504, 9.068, 21.971], [8.515, 10.325, 15.087], [4.764, 9.026, 14.329], [4.366, 7.322, 22.269], [1.792, 7.438, 19.577], [8.183, 7.317, 23.788], [2.928, 3.819, 23.791], [0.365, 1.512, 15.524], [5.74, 3.821, 23.74], [9.764, 4.14, 19.845], [8.181, 3.819, 23.784], [1.779, 9.068, 23.365], [0.981, 9.481, 15.165], [0.486, 7.319, 23.732], [4.606, 0.214, 20.149], [2.175, 7.473, 14.013], [3.442, 6.932, 18.399], [8.491, 2.932, 15.911], [8.884, 3.463, 18.099], [0.53, 5.563, 21.775], [7.199, 3.301, 19.394], [1.78, 5.567, 23.364], [7.035, 5.569, 23.365], [5.026, 5.588, 18.099], [2.134, 5.231, 18.171], [2.844, 3.282, 16.401], [9.617, 0.32, 22.259], [3.252, 9.072, 21.979], [2.928, 0.32, 23.794], [3.252, 5.571, 21.978], [0.527, 2.067, 21.777], [8.183, 0.318, 23.786], [4.368, 0.32, 22.27], [8.299, 4.447, 13.54], [8.442, 7.237, 17.845], [0.379, 8.974, 19.648], [5.712, 8.994, 19.679], [4.368, 3.821, 22.268], [6.99, 7.32, 19.348], [10.258, 10.302, 16.463], [4.344, 7.722, 12.012], [0.529, 9.064, 21.777], [8.5, 2.068, 21.971], [1.781, 2.068, 23.363], [2.926, 7.319, 23.792], [0.508, 5.72, 19.546], [4.283, 6.666, 15.818], [10.374, 3.383, 14.588], [4.929, 2.057, 17.876], [7.666, 1.55, 14.909], [4.533, 10.104, 12.646], [1.882, 0.701, 14.329], [9.733, 0.22, 20.196], [6.564, 4.195, 13.241], [4.787, 3.834, 20.166], [0.287, 3.52, 17.393], [5.738, 3.771, 15.432], [3.966, 6.355, 13.63], [4.826, 8.655, 17.869], [8.912, 1.361, 17.966], [8.342, 8.116, 14.539], [1.739, 2.774, 13.324], [6.244, 4.427, 11.312], [6.638, 2.252, 13.42], [10.172, 7.021, 13.832], [6.082, 5.907, 14.03], [0.848, 7.21, 15.807], [8.883, 9.248, 18.442]]}, "structure_after_r2SCAN": {"cell_angstrom": [10.5, 10.5, 29.0], "elements": "O O Si O O O O O O O Si O O O Si Si O O Si Si O O Si Si O O Si O Si Si O Si Si Si Si Si O Si Si O Si O Si O O O O O Si O O O O O O Si O O O O O O O Si O O Si O O O O O O Hf Hf Hf O O O Hf O O O O O Hf O O O Hf Hf Hf O O O Hf O O O O O Hf O O O O O O O Hf O O O O Hf O Hf O O Hf Hf O O O Hf O O O O O Hf O Hf Hf Hf Hf O Hf O O O Hf O Hf O Lu O Nb Lu Lu O Nb O O O Lu O O Lu O O O O O Lu O", "tags": "1010001011010010111101101000001110001111111110101111000010000010000101112211222121112211111212222121121221212212111112122111222222211112111222211111111111111111111111", "positions_angstrom": [[6.004, 9.298, 10.954], [10.096, 2.97, 6.13], [1.161, 9.794, 11.32], [10.276, 7.886, 8.253], [8.275, 9.634, 7.609], [0.673, 5.413, 7.371], [8.436, 5.078, 10.303], [6.567, 9.819, 5.465], [1.132, 6.305, 9.776], [7.914, 0.257, 11.731], [7.968, 6.648, 6.479], [2.422, 7.765, 16.953], [10.433, 0.871, 7.674], [6.603, 4.826, 8.471], [5.184, 7.864, 10.664], [10.237, 1.318, 6.12], [7.255, 7.04, 16.142], [0.028, 0.38, 11.718], [9.175, 1.258, 11.868], [1.522, 5.085, 10.722], [8.426, 7.992, 5.623], [2.466, 10.16, 12.216], [1.688, 4.053, 16.827], [3.906, 7.888, 8.029], [1.753, 5.809, 12.159], [9.047, 0.356, 5.495], [1.273, 0.52, 8.505], [5.052, 3.951, 6.649], [8.095, 9.594, 5.997], [8.754, 8.41, 8.561], [3.556, 2.166, 11.274], [3.289, 2.733, 12.828], [3.143, 2.683, 9.792], [2.573, 0.771, 5.965], [4.541, 2.48, 7.1], [5.128, 10.182, 6.13], [8.531, 8.809, 10.077], [1.034, 7.147, 12.882], [7.627, 9.228, 11.345], [7.724, 8.234, 12.544], [6.836, 5.227, 10.056], [3.956, 1.484, 13.703], [8.594, 0.025, 18.978], [2.753, 4.26, 10.052], [4.068, 4.118, 13.085], [2.347, 10.496, 7.401], [9.57, 8.08, 16.242], [4.578, 6.407, 7.88], [9.411, 3.795, 10.126], [0.284, 4.082, 10.916], [6.244, 6.738, 10.25], [8.922, 2.379, 10.723], [7.896, 7.128, 8.048], [5.435, 1.147, 6.812], [3.135, 2.264, 6.304], [9.962, 4.317, 7.092], [9.243, 1.842, 13.351], [4.354, 2.448, 8.706], [2.32, 7.533, 7.79], [6.473, 6.124, 6.122], [8.878, 5.3, 6.369], [1.109, 0.936, 5.284], [4.154, 8.37, 9.526], [0.96, 6.769, 8.265], [9.624, 3.639, 8.539], [4.681, 8.892, 7.015], [5.628, 5.337, 7.272], [1.842, 1.893, 9.206], [3.78, 10.468, 5.206], [6.179, 0.782, 15.635], [0.759, 8.286, 11.756], [1.234, 9.913, 9.691], [5.812, 5.354, 21.685], [7.067, 1.852, 23.267], [6.29, 4.986, 19.537], [5.63, 1.785, 19.578], [8.535, 5.356, 21.872], [5.813, 1.853, 21.685], [5.775, 0.103, 23.642], [5.957, 5.483, 16.142], [5.773, 7.109, 23.641], [0.895, 9.789, 17.996], [1.172, 4.88, 15.496], [4.494, 7.2, 20.037], [0.52, 3.605, 23.633], [9.652, 7.104, 22.16], [7.055, 0.064, 19.442], [10.224, 6.054, 17.684], [9.777, 7.09, 19.965], [3.858, 8.841, 16.059], [4.509, 2.016, 15.94], [7.069, 8.851, 23.267], [3.354, 0.25, 15.914], [3.288, 1.855, 21.881], [5.816, 8.85, 21.683], [9.65, 3.604, 22.159], [0.521, 0.104, 23.634], [7.668, 5.005, 17.746], [8.537, 8.854, 21.873], [8.52, 10.171, 14.986], [4.749, 8.865, 14.3], [4.399, 7.107, 22.171], [1.832, 7.216, 19.511], [8.217, 7.103, 23.69], [2.962, 3.605, 23.693], [0.334, 1.366, 15.48], [5.774, 3.607, 23.642], [9.789, 3.948, 19.766], [8.214, 3.604, 23.685], [1.812, 8.853, 23.267], [1.019, 9.353, 15.133], [0.52, 7.104, 23.634], [4.622, 0.008, 20.048], [2.196, 7.38, 13.991], [3.474, 6.729, 18.309], [8.48, 2.787, 15.87], [8.895, 3.264, 18.025], [0.563, 5.348, 21.677], [7.226, 3.098, 19.317], [1.813, 5.352, 23.265], [7.069, 5.354, 23.266], [5.057, 5.385, 18.025], [2.183, 5.022, 18.098], [2.862, 3.099, 16.306], [9.65, 0.105, 22.161], [3.285, 8.857, 21.881], [2.961, 0.105, 23.696], [3.286, 5.356, 21.879], [0.56, 1.852, 21.679], [8.216, 0.103, 23.688], [4.401, 0.105, 22.172], [8.298, 4.306, 13.492], [8.481, 7.049, 17.787], [0.44, 8.759, 19.564], [5.732, 8.795, 19.584], [4.402, 3.607, 22.17], [7.016, 7.122, 19.269], [10.245, 10.142, 16.406], [4.332, 7.652, 11.976], [0.562, 8.85, 21.679], [8.533, 1.854, 21.873], [1.814, 1.854, 23.265], [2.96, 7.105, 23.694], [0.544, 5.507, 19.448], [4.292, 6.503, 15.796], [10.366, 3.259, 14.569], [4.998, 1.902, 17.775], [7.684, 1.405, 14.831], [4.55, 10.018, 12.657], [1.884, 0.592, 14.321], [9.751, -0.01, 20.104], [6.56, 4.065, 13.204], [4.816, 3.629, 20.072], [0.311, 3.358, 17.323], [5.772, 3.624, 15.33], [3.998, 6.275, 13.596], [4.82, 8.489, 17.782], [8.94, 1.159, 17.884], [8.329, 7.945, 14.487], [1.723, 2.677, 13.297], [6.216, 4.344, 11.274], [6.648, 2.116, 13.346], [10.192, 6.906, 13.756], [6.108, 5.79, 13.989], [0.842, 7.04, 15.762], [8.861, 9.063, 18.324]]}, "run_times": ["melt and quench of 2 cells with the learned potential PET-MAD, 64 runs (166 atoms): 3,004 to 6,030 s each on 4 vCPUs (AMD EPYC).", "r²SCAN relaxation, 127 runs (166 atoms): 113 to 1,209 s each on 16 vCPUs (AMD EPYC, Intel Xeon).", "HSE06 single point, 4 runs (166 atoms): 428 to 587 s each on 16 vCPUs (AMD EPYC)."]}